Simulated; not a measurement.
{"formula": "Cs2BiF6", "space_group": "Fm-3m", "property": "band gap", "method": {"name": "HSE06, without phonons or spin–orbit coupling, but for the values that name the coupling", "program": "dft", "known_error": "We have no test on such magnets, and in our tests on 44 magnetic insulators of 3d metals HSE06 missed the measured gap by 0.7 eV on average."}, "notes": ["Whether the gap is direct is judged in the zone of the magnetic cell, which is twice as large as the crystal's primitive cell and folds its bands.", "That is with the moments along c, and is only an estimate, since a magnet's band edges may be other states in the two methods.", "The remaining notes are on the crystal's structure and ground state.", "r²SCAN can choose the wrong magnetic order, or give one to a crystal that really has none."], "caution": "The crystal's structure or ground state is in some doubt; see the notes after the results.", "structure": {"cell": {"a": 9.33}, "sites": [["Cs", "8c", 0.25, 0.25, 0.25], ["Bi", "4a", 0, 0, 0], ["F", "24e", 0.2284, 0, 0]], "relaxed_in": "r²SCAN", "starting_structure": "a calculated one from the Alexandria database"}, "values": {"band_gap_eV": 1.48, "gap_type": "indirect", "least_direct_gap_eV": 1.66, "band_gap_with_spin_orbit_eV": 1.48, "sizes_of_the_largest_moments_within_atomic_spheres_μB": {"Bi": 0.14, "F": 0.12}}, "ground_state": {"method": "r²SCAN", "program": "dft", "energy_above_hull_meV_per_atom": 60, "band_gap_eV": 0.56, "band_gap_with_spin_orbit_eV": 0.56, "magnetic_order": "antiferromagnetic"}, "notes_on_the_results": {"notes": ["Spin–orbit coupling doesn't change the gap in r²SCAN on this structure, and so is taken not to change HSE06's.", "The coupling changes the ground state's gap by at most a third, and on average narrows its direct gaps by under a third of the least one, so the bands are taken not to be inverted by it.", "The remaining notes are on the crystal's structure and ground state.", "Another structure of this formula, one from OQMD in space group P-3m1, lies 39 meV per atom below the crystal.", "Each spin is spread over several atoms or lies between them. The spin density's absolute value adds up to 1.11 μB per formula unit, and the moments within atomic spheres, without their signs, to 0.87. The state that counts as parallel spins has a net moment of 1.00 μB per formula unit.", "By the formula's charges, its Bi has a partly filled s shell, so in the real crystal those ions may split into two valences, and have no moments. In our tests the lowest forms of BaBiO₃, SrBiO₃ and BiO₂ had two Bi sites and no moments."]}, "run_times": {"this_property": ["HSE06 single point (18 atoms, 32 k-points, spin-polarised): 67 s on 16 vCPUs (Intel Xeon)."]}}